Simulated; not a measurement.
{"formula": "MgGa2GeN4", "space_group": "I-42m", "property": "Seebeck coefficient against doping and temperature", "of": {"carriers": "electrons"}, "method": {"name": "Boltzmann equation at a constant relaxation time, on r²SCAN's bands with spin–orbit coupling", "program": "The DFT code and BoltzTraP2 26.3.1"}, "notes": ["BoltzTraP2 interpolated the bands from 222 k-points that symmetry leaves distinct, and misses further points near the edges by about 1 meV.", "Each mass is that of one parabolic band with as many electrons and the same conductivity or Seebeck coefficient.", "The values without an axis are for grains of all orientations side by side.", "While one sign of carrier conducts, the coefficient depends on how the relaxation time changes with energy, and not on its length. The second set of values has scattering in proportion to the density of states, which in doped crystals missed measurements by more, nearly always falling short, and sometimes had the wrong sign.", "The highest power factor is sought among the dopings of 10¹⁷ to 10²¹ per cm³ that give the coefficient the carriers' own sign, and leave the Fermi level within 0.5 eV of the gap.", "Doping only moves the Fermi level in the static crystal's bands, which is crude at 10²¹ per cm³. Phonon drag and polarons are left out, and whether the crystal can be so doped or so heated isn't calculated.", "The remaining notes are on the crystal's structure and ground state.", "The gap in r²SCAN is typically 20 to 30% too narrow, by our tests."], "caution": "Some of these results are doubtful; see the notes after them.", "structure": {"cell": {"a": 4.574, "c": 8.815}, "sites": [["Mg", "2a", 0, 0, 0], ["Ga", "4d", 0, 0.5, 0.25], ["Ge", "2b", 0, 0, 0.5], ["N", "8i", 0.2319, 0.2319, 0.3742]], "relaxed_in": "r²SCAN", "starting_structure": "a calculated one from the Alexandria database"}, "values": {"net_doping_per_cm3": [1e+18, 1e+19, 1e+20, 1e+21], "seebeck_coefficient_microvolt_per_K": {"300 K": [-294, -121, -32, null], "600 K": [-384, -196, -63, null], "900 K": [-439, -247, -92, null]}, "seebeck_coefficient_with_scattering_by_density_of_states_microvolt_per_K": {"300 K": [-245, -85, -15, null], "600 K": [-332, -149, -31, null], "900 K": [-384, -194, -50, null]}, "seebeck_coefficient_by_axis_microvolt_per_K": {"a": {"300 K": [-294, -121, -32, null], "600 K": [-384, -196, -63, null], "900 K": [-439, -247, -92, null]}, "c": {"300 K": [-294, -121, -32, null], "600 K": [-384, -196, -63, null], "900 K": [-439, -247, -92, null]}}, "conductivity_over_relaxation_time_1e18_per_ohm_m_s": {"300 K": [0.13, 1.3, 10, null], "600 K": [0.12, 1.2, 10, null], "900 K": [0.12, 1.2, 10, null]}, "conductivity_over_relaxation_time_by_axis_1e18_per_ohm_m_s": {"a": {"300 K": [0.13, 1.2, 10, null], "600 K": [0.12, 1.2, 10, null], "900 K": [0.12, 1.1, 10, null]}, "c": {"300 K": [0.13, 1.3, 11, null], "600 K": [0.13, 1.2, 11, null], "900 K": [0.12, 1.2, 10, null]}}, "fermi_level_above_the_conduction_band_bottom_eV": {"300 K": [-0.02, 0.07, 0.33, null], "600 K": [-0.1, 0.04, 0.32, null], "900 K": [-0.2, -0.01, 0.31, null]}, "conductivity_mass_in_electron_masses": {"300 K": [0.22, 0.22, 0.27, null], "600 K": [0.23, 0.23, 0.27, null], "900 K": [0.24, 0.24, 0.28, null]}, "seebeck_mass_in_electron_masses": {"300 K": [0.21, 0.21, 0.23, null], "600 K": [0.21, 0.22, 0.23, null], "900 K": [0.22, 0.22, 0.23, null]}, "highest_power_factor_over_relaxation_time_1e10_W_per_m_K2_s": {"300 K": 1.9, "600 K": 5.1, "900 K": 9.2}, "doping_at_that_power_factor_per_cm3": {"300 K": 8e+18, "600 K": 2e+19, "900 K": 5e+19}, "seebeck_coefficient_at_that_power_factor_microvolt_per_K": {"300 K": -133, "600 K": -134, "900 K": -135}, "gap_of_these_bands_eV": 2.62}, "ground_state": {"method": "r²SCAN", "program": "dft", "energy_above_hull_meV_per_atom": 24, "magnetic_order": "none"}, "notes_on_the_results": {"notes": ["The bands have a gap of 2.62 eV, against a gap of 2.62 eV without spin–orbit coupling.", "Within 0.3 eV of their bottom, the conduction bands have minima at Γ (one valley).", "A null Seebeck coefficient at one doping is where the Fermi level would lie over 0.5 eV beyond the gap, which wasn't calculated."], "on_the_method": {"known_error": "In our only tests with gaps over 1 eV in r²SCAN, on three oxides and TiCoSb, whose gaps reach 2.2 eV, it fell short of all 14 measured coefficients, typically by a third."}}, "run_times": {"this_property": ["r²SCAN+SOC single point with band energies, 3 runs (8 atoms, 5×5×5 k-mesh): from 10 s (bands at 50 k-points) to 17 s (bands at 117 k-points) on 16 vCPUs (AMD EPYC), summing to 39 s.", "r²SCAN+SOC single point with band energies (8 atoms, 5×5×5 k-mesh, bands at 5 k-points): 7 s on 4 vCPUs (AMD EPYC).", "BoltzTraP2, band interpolation and Boltzmann transport (8 atoms, 14 bands, 222 irreducible k-points): 26 s on 4 vCPUs (AMD EPYC).", "BoltzTraP2, band interpolation and search for valleys (8 atoms, 14 bands, 222 irreducible k-points): 26 s on 4 vCPUs (AMD EPYC).", "Together these used 14 vCPU-minutes."]}}